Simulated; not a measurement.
{"formula": "HfAu4", "space_group": "Pnma", "property": "Bader charges", "method": {"name": "r²SCAN, with Bader's analysis of the density", "program": "our DFT code", "known_error": "In our tests on over 100 crystals, our DFT code's and VASP's mean charges of an element differed by 0.01 e in the median, and by about 0.3 e at most, in perchlorates, where our DFT code's match a calculation with all the electrons."}, "notes": ["Sites are numbered by element in the order of the structure's list, and are given only where an element's atoms differ by 0.05 e or more.", "A Bader charge is not an oxidation state: in a salt it's usually smaller, and in an alloy it also counts how the atoms share the space.", "Our own script averages the atoms' charges, and gives any maximum of the density on a bond between two like atoms of a non-metal or metalloid to those atoms.", "Electrons between the atoms, as in an electride, count as an atom's unless the density has a maximum there.", "The values leave out spin–orbit coupling."], "values": {"mean_charges_e": {"Hf": 1.95, "Au": -0.49}, "charges_of_unlike_sites_e": {"Au1": -0.49, "Au2": -0.54, "Au3": -0.61, "Au4": -0.3}, "mean_basin_volumes_Å3": {"Hf": 12.6, "Au": 19.1}}, "structure": {"cell": {"a": 5.06, "b": 4.896, "c": 14.4}, "sites": [["Hf", "4c", 0.1554, 0.25, 0.0987], ["Au", "4c", 0.1573, 0.25, 0.9003], ["Au", "4c", 0.1563, 0.25, 0.2983], ["Au", "4c", 0.1604, 0.25, 0.4988], ["Au", "4c", 0.1757, 0.25, 0.6956]], "relaxed_in": "r²SCAN", "starting_structure": "a calculated one from the Open Quantum Materials Database"}, "ground_state": {"method": "r²SCAN", "program": "our DFT code", "energy_above_hull_meV_per_atom": 0, "magnetic_order": "none"}, "run_times": {"this_property": ["Our DFT code, r²SCAN single point with Bader charges (20 atoms, 270 k-points): 35 s on 16 vCPUs (AMD EPYC)."]}}